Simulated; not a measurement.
{"formula": "Y2PdSn3", "space_group": "Cm", "property": "electric field gradients and quadrupole couplings", "method": {"name": "r²SCAN", "program": "our DFT code", "known_error": "In our tests on 74 crystals, 83 quadrupole couplings of various elements lay typically 10% from the measured ones, and within 25% four times in five, though small ones can be far off."}, "notes": ["The gradients are for atoms at rest. Vzz is the tensor's principal value of largest size. A coupling is the size of eQVzz/h, for the isotope's tabulated quadrupole moment Q (Stone, IAEA, INDC(NDS)-0833, 2021). A site's number counts its element's sites in the structure's order.", "Spin–orbit coupling is left out, which can move the gradients at and beside Sn. In our tests it moved some heavy elements' by next to nothing, and Bi's in Bi₂Se₃ by over half.", "The gradient at Pd is what is left of large parts that cancel. In our repeats of gradients over 0.3 × 10²¹ V/m² that passed our other checks, our DFT code's and VASP's sizes differed by over a quarter at 3 of 36 sites of Pd and 12 of 55 of Pt."], "caution": "Some of these results are doubtful; see the notes after them.", "values": {"sites": {"Y1": {"Vzz_1e21_V_per_m2": -2.79, "asymmetry": 0.41}, "Y2": {"Vzz_1e21_V_per_m2": -3.19, "asymmetry": 0.76}, "Pd": {"Vzz_1e21_V_per_m2": 3.32, "asymmetry": 0.01, "Vzz_axis": "at 67° to its shortest bond (to Sn)", "isotope": "105Pd", "quadrupole_coupling_size_MHz": 53.0, "highest_NQR_line_MHz": 15.9}, "Sn1": {"Vzz_1e21_V_per_m2": 15.9, "asymmetry": 0.91}, "Sn2": {"Vzz_1e21_V_per_m2": 7.43, "asymmetry": 0.51}, "Sn3": {"Vzz_1e21_V_per_m2": -16.3, "asymmetry": 0.82}}}, "structure": {"cell": {"a": 11.289, "b": 4.576, "c": 7.243, "beta": 129.08}, "sites": [["Y", "2a", 0, 0, 0], ["Y", "2a", 0.1252, 0, 0.6137], ["Pd", "2a", 0.3903, 0, 0.5681], ["Sn", "2a", 0.4075, 0, 0.2077], ["Sn", "2a", 0.6807, 0, 0.951], ["Sn", "2a", 0.7427, 0, 0.4311]], "relaxed_in": "r²SCAN", "starting_structure": "a calculated one from the Alexandria database"}, "ground_state": {"method": "r²SCAN", "program": "our DFT code", "energy_above_hull_meV_per_atom": 85, "magnetic_order": "none"}, "notes_on_the_results": {"notes": ["By Löwdin's projections, Pd's d orbitals hold 9.35 electrons, and dxy + dx²−y² − (dxz + dyz)/2 − dz² is −0.01, with z along the axis of Vzz. These counts move charge from anions to cations, so they compare only between sites with like neighbours, and to about 0.03 electron. A positive imbalance makes Vzz more positive, but uneven p orbitals, which aren't counted, often outweigh it.", "At Y1, Y2, Sn1, Sn2 and Sn3, a coarser mesh of k-points may change the gradient by up to a quarter, or by 0.04 × 10²¹ V/m² where it is small.", "Where the asymmetry is near 1, Vzz's sign and axis say little."]}, "run_times": {"this_property": ["Our DFT code, r²SCAN single point with electric field gradients, 2 runs (6 atoms): 18 s (1,323 k-points) and 36 s (2,808 k-points) on 16 vCPUs.", "Our DFT code, r²SCAN single point (6 atoms, 648 k-points): 42 s on 4 vCPUs (AMD EPYC).", "Together these used 17 vCPU-minutes."]}}